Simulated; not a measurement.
{"formula": "SbBr3", "space_group": "Pnma", "property": "refractive index and optical absorption", "method": {"name": "r²SCAN+rVV10 by independent particles, moved to HSE06's gap, without excitons, local fields, phonons or spin–orbit coupling", "program": "dft", "known_error": "In our tests on three crystals of molecules or rare-gas atoms the refractive index was 6 to 9% too high, partly because their relaxed cells are denser than the measured ones."}, "notes": ["Local fields, which are strong in a molecule or a molecular ion, would lower the index most along its bonds, and can halve the birefringence.", "The onsets rest on HSE06's gap, which is too narrow in such crystals, and leave out excitons, which lower a real edge and so take back much of that error, or reverse it. In our two tests, that gap lay 0.3 and 0.4 eV above the measured edge of absorption.", "The remaining notes are on the crystal's structure and ground state.", "A real form can lie above another if it is made at high pressure or temperature. DFT can also misrank two forms, as r²SCAN puts rutile above anatase, and hcp Co above bcc.", "In a crystal of molecules, the gap in r²SCAN+rVV10 was typically 35 to 45% narrower than by G₀W₀ in our tests.", "With spin–orbit coupling a gap in r²SCAN+rVV10 is usually too narrow, so it needn't be nearer the real one than the gap without."], "caution": "Some of these results are doubtful; see the notes after them.", "values": {"refractive_index_at_long_wavelengths": 2.18, "electronic_permittivity": 4.74, "refractive_index_at_589_nm": 2.29, "refractive_index_at_589_nm_by_polarisation": {"along a": 2.21, "along b": 2.37, "along c": 2.29}, "birefringence_at_long_wavelengths": 0.134, "birefringence_at_589_nm": 0.164, "abbe_number": 14, "onset_of_direct_absorption_at_1_per_μm_eV": 3.91, "onset_above_band_gap_eV": 0.12, "onset_of_direct_absorption_at_10_per_μm_eV": 4.12, "direct_absorption_at_589_nm_per_μm": 0, "efficiency_of_an_ideal_solar_cell_0.5_μm_thick_by_direct_absorption_percent": 0.1}, "measured": ["Measured on SbBr3 (orthorhombic): refractive index 1.74 (at 589 nm, 298 K).", "Measured on SbBr3 (phase not stated): refractive index 1.74 (at 589 nm, anisotropic crystal).", "Measured on SbBr3 (phase not stated): refractive index 1.74 (at 589 nm).", "Measured on SbBr3 (phase not stated): size of the birefringence 0.05 (at 589 nm)."], "structure": {"cell": {"a": 8.123, "b": 9.77, "c": 6.698}, "sites": [["Sb", "4c", 0.0147, 0.25, 0.023], ["Br", "4c", 0.4328, 0.25, 0.8423], ["Br", "8d", 0.185, 0.5645, 0.8588]], "relaxed_in": "r²SCAN+rVV10", "starting_structure": "a measured one from the Crystallography Open Database"}, "ground_state": {"method": "r²SCAN+rVV10", "program": "dft", "energy_above_hull_meV_per_atom": 6, "magnetic_order": "none"}, "notes_on_the_results": {"notes": ["Every transition is moved up by 0.51 eV, which makes the least direct gap 3.91 eV, as in HSE06. The band gap in HSE06 is 3.79 eV, and without phonons nothing is absorbed between the two.", "The transition across r²SCAN+rVV10's least direct gap, at Γ, is allowed: its Kane energy 2|p|²/m is 1.12 eV, as a mean over polarisations (0.00 along a, 0.00 along b and 3.3 along c).", "The polarisations' onsets lie close together: their spread, from where one reaches 1 per μm to where all do, is 0.02 eV.", "Up to 11 eV, the mean ε₂, smoothed by 0.1 eV, has peaks of 8.6 at 5.1 eV and 3.6 at 7.2 eV.", "Spin–orbit coupling, which is left out, narrows the least direct gap by 0.13 eV, and may move the onsets by as much.", "The remaining notes are on the crystal's structure and ground state.", "The crystal lies 6 meV per atom above another structure of this formula, one from our own calculations in space group P2_1/c."]}, "run_times": {"this_property": ["HSE06 single point with band energies (16 atoms, 12 k-points, bands at 8 k-points): 15 s on 16 vCPUs (Intel Xeon 6975P-C).", "r²SCAN+rVV10 single point with independent-particle optics (16 atoms, 36 k-points, 18-point k-mesh for the optics, 164 bands, k·p interpolation between the k-points): 98 s on 4 vCPUs (AMD EPYC).", "r²SCAN+rVV10 single point with independent-particle optics (16 atoms, 36 k-points, 1 k-point for the optics, 38 empty bands): 45 s on 4 vCPUs (AMD EPYC).", "Together these used 14 vCPU-minutes."]}}